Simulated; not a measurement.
{"formula": "BaCaMoF7", "space_group": "P2_1/c", "property": "orbital make-up of the electronic states", "method": {"name": "r²SCAN+U (U = 2.7 eV on Mo), with Löwdin's projections of the states", "program": "our DFT code", "known_error": "In our tests on eleven compounds of Cr to Ni, VASP's U, which acts on other orbitals than our DFT code's, gave the d states 1 to 9 points more of the valence edge, in one made the lowest empty state another band's, and moved the d states' centre up by up to 0.4 eV and the anion's p down by up to 0.6 in the five where those were compared, while another choice of orbitals often changes a share by 10 to 60% of itself."}, "notes": ["Our DFT code projects the states on free atoms' orbitals, made orthogonal by Löwdin's method, and our own script averages over energy, so counts and shares are approximate.", "A shell's centre is the mean energy of the middle 80% of its filled states, over all its element's atoms, and its marks are the means around their 10% and 90% points. Its count includes its share of the bonds, so a formally empty shell has one too.", "What a shell has below the lowest energy that is counted, as in the 2s bands of N, O and F, is left out, so its count can be short.", "Energies are from the valence-band top, and states are counted down to −12 eV, or −17 for Ba 5p. A shell may have gaps between its marks, so its centre is a mean and needn't be a level. Weight in a distant band can pull a mark far out, and the centre too.", "The U lowers the filled states of the shell that it acts on and raises the empty ones, so these figures depend on its size.", "The shares of the highest filled and the lowest empty state are means over any states that are degenerate with them. Those within 0.3 eV can differ, since a flatter band nearby can outweigh that state.", "The rest of the states lies in shells that aren't named, such as most elements' outer s, or in no orbital, as between the atoms. At the lowest empty state it is so large that the named shells are a poor description. Most metals' empty p shells aren't projected on, so their neighbours' counts and shares take in part of that weight.", "The empty d shells of Ba and Ca are projected on for the shares, and not for the counts.", "The d shells of Ba and Ca are wide enough to take in part of the neighbours' states, so their weight in the filled states can be too high.", "These states are calculated without spin–orbit coupling, which would split Ba 5p.", "The remaining notes are on the crystal's structure and ground state.", "The gap in r²SCAN+U may be too narrow, but a U on Mo or W can also open a gap in a crystal that is really a metal.", "r²SCAN+U can choose the wrong magnetic order, or give one to a crystal that really has none."], "caution": "The crystal's structure or ground state is in some doubt; see the notes after the results.", "structure": {"cell": {"a": 5.709, "b": 10.951, "c": 9.654, "beta": 90.92}, "sites": [["Ba", "4e", 0.2264, 0.1512, 0.4772], ["Ca", "4e", 0.198, 0.5724, 0.3594], ["Mo", "4e", 0.3063, 0.6558, 0.704], ["F", "4e", 0.0053, 0.7432, 0.7758], ["F", "4e", 0.086, 0.5177, 0.1476], ["F", "4e", 0.1581, -0.008, 0.102], ["F", "4e", 0.2137, 0.7361, 0.519], ["F", "4e", 0.3869, 0.1067, 0.8908], ["F", "4e", 0.4139, 0.5577, 0.8746], ["F", "4e", 0.4891, 0.6928, 0.275]], "relaxed_in": "r²SCAN+U (U = 2.7 eV on Mo)", "starting_structure": "a calculated one from the Materials Project"}, "values": {"filled_shells": {"Ba 5p": {"electrons_per_atom": 5.9, "centre_eV": -10.97, "lower_mark_eV": -11.1, "upper_mark_eV": -10.1}, "Mo 4d": {"electrons_per_atom": 3.9, "centre_eV": -2.42, "lower_mark_eV": -5.7, "upper_mark_eV": 0.0}, "F 2p": {"electrons_per_atom": 5.7, "centre_eV": -4.05, "lower_mark_eV": -5.5, "upper_mark_eV": -2.8}}, "shares_within_0.3_eV_of_the_valence_band_top_percent": {"Mo 4d": 69, "F 2p": 28, "the rest": 2}, "shares_within_0.3_eV_of_the_conduction_band_bottom_percent": {"Mo 4d": 82, "F 2p": 9, "Ba 5d": 2, "Ca 3d": 2, "the rest": 4}, "shares_of_the_highest_filled_state_percent": {"Mo 4d": 68, "F 2p": 30, "the rest": 2}, "shares_of_the_lowest_empty_state_percent": {"Mo 4d": 21, "F 2p": 4, "Ba 5d": 3, "Ca 3d": 2, "the rest": 69}, "other_spins_edge_below_the_valence_band_top_eV": 2.5, "other_spins_edge_above_the_conduction_band_bottom_eV": 0.0, "top_and_bottom_have_opposite_spins": true}, "ground_state": {"method": "r²SCAN+U", "program": "our DFT code", "energy_above_hull_meV_per_atom": 24, "magnetic_order": "ferromagnetic", "kind_of_order_is_decided_in_this_method": false}, "notes_on_the_results": {"notes": ["The highest energy at which Ba 5p holds most of the states is −10.80 eV, and the next band begins 4.75 eV above that.", "The remaining notes are on the crystal's structure and ground state.", "The crystal's relaxation moved far from the starting structure.", "The magnetic order is undecided, since the lowest states are too close to rank with confidence."]}, "run_times": {"this_property": ["Our DFT code, r²SCAN+U single point with density of states, 2 runs (40 atoms, 45 k-points, 300-point k-mesh for the density of states, spin-polarised): 11 to 14 min each on 16 vCPUs.", "Of these, the runs added for the analysis of the shells (methods run: r²SCAN+U) used 2.8 vCPU-hours.", "Of these, the runs added for the analysis of the band edges (methods run: r²SCAN+U) used 3.7 vCPU-hours.", "A calculation may also rest on runs that weren't added for it."]}}